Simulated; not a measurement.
{"fragment": "Ni(CH2CHCH2)", "formula": "NiC3H5", "face": "NiAl(100)", "about": "Part of a network of reactions for the thermal atomic layer deposition of NiAl on itself. The slab was cut from the crystal at rev-vdW-DF2's lattice (a = 2.881 Å), and is 8.6 Å thick, with its lowest 57% of atoms held and Al outermost. In rev-vdW-DF2 its surface energy is 26% above that of the lowest face that was tried, (110), at chemical potentials midway between those of the film's equilibria with its two neighbouring solids. In rev-vdW-DF2's tests of this slab with Cl, CO and an adatom, a finer k-mesh than the energies' moved an energy of adsorption by up to 0.02 eV (1.4%), a wider cell (where the site was the same) by 0.007 eV (0.4%), and more held layers by 0.03 eV (1.9%), where the percentages are of those energies' mean size.", "method": "Plane-wave PAW DFT. rev-vdW-DF2 made the structures and vibrations, from starts that learned potentials proposed, and r²SCAN+rVV10, optB88-vdW and RPBE are single points on those structures. optB88-vdW is close kin to rev-vdW-DF2, so their agreement shows little, and RPBE has no dispersion, so it binds large fragments too weakly. A star marks what is adsorbed. Each fragment is alone in its cell on a clean face, where a film that grows is crowded and rough. Energies are electronic, with no zero-point energy unless they say so. The slab is Al48Ni36, with its lowest 48 atoms held, in a cell of 1.00 nm² by 25 Å, with a dipole correction. Its k-mesh is 2×2 shifted for structures and 3×3 shifted for energies, which are extrapolated from a Gaussian smearing of 0.2 eV. Each energy had a search for lower electronic states. rev-vdW-DF2's also tested for a magnet, and the other methods have spin only where it found one. Free molecules and solids were relaxed in rev-vdW-DF2 too, in cells and meshes of their own, and each method has one cutoff for them and the slab. Atoms count as bonded within 1.22 times the sum of their covalent radii plus 0.1 Å, and hollows of different stacking aren't told apart. Wavenumbers are with the slab held still, so by the reduced mass the stretch of a bond to one of its atoms is too low, by up to about half where that atom is much the lighter.", "search": "The learned potential PET-MAD relaxed 112 starts, which were made by docking it at random sites. It then tried 64 changes to the lowest. Another learned potential relaxed 144 more starts. DFT relaxed 5 of the proposed structures.", "known_errors": ["Against 9 binding energies of H, O and small molecules on Ru, Rh and Ir, derived from measurements, the mean absolute error was 0.33 eV (29% of the mean size) in rev-vdW-DF2, 0.49 (43%) in r²SCAN+rVV10, 0.33 (29%) in optB88-vdW and 0.29 (25%) in RPBE. In rev-vdW-DF2, all of them were too strong. RPBE's error is mostly that of NH₃ and two alkanes, which it binds too weakly or not at all. In rev-vdW-DF2, 7 differences between them of over 0.2 eV (0.61 on average) were 25% off, and 100% had the right sign. So rev-vdW-DF2 missed our pass mark (0.2 eV and 25%, with differences under 50% off and 85% right in sign). Trends between faces are barely tested. No measured case had a halogen, a precursor or a large ligand, or was on Mo or a compound.", "In all 26 whole reactions that were checked against tabulated enthalpies (of metal halides, carbonyls and RuO₄), all four methods put the way from the gaseous precursor to the film too far uphill, by a mean 1.6 to 1.9 eV a molecule (47% to 57% of the mean size). Their spread doesn't show this error, and how it's shared among the steps is unknown.", "A random 75 early fragments were searched again, about three times as hard and from another seed. In rev-vdW-DF2 that found a state over 0.1 eV lower (3% of a mean formation energy) in 6 of them, by at most 0.8 eV. The larger ones among them had had about 50 to 65 starts on PET-MAD, where later ones have 112."], "first_starts_that_became_something_else_on_PET-MAD": {"NiH(CH2CHCH)*": 1, "Ni* + CH2CHCH2*": 1}, "formation_energy_eV": {"reaction": "Ni(solid) + 3 CH4(g) → Ni(CH2CHCH2)* + 3.5 H2(g)", "rev-vdW-DF2": 1.16, "r²SCAN+rVV10": 1.38, "optB88-vdW": 1.14, "RPBE": 2.04, "range": "0.90 eV, 63% of their mean size (0.24 eV without RPBE)", "signs": "agree"}, "in_rev-vdW-DF2": {"bonded": "Ni to 4 Al and 1 Ni; C to 1 Al (×2)", "bonds_to_the_slab_Å": {"Ni1–Al(s)": [2.32, 2.32, 2.35, 2.36], "Ni1–Ni(s)": [2.6], "C2–Al(s)": [2.33], "C7–Al(s)": [2.33]}, "own_bonds_Å": {"Ni1–C2": 2.15, "C2–H3": 1.09, "C2–H4": 1.11, "Ni1–C5": 1.91, "C2–C5": 1.45, "C5–H6": 1.09, "Ni1–C7": 2.15, "C5–C7": 1.45, "C7–H8": 1.09, "C7–H9": 1.11}, "bader_charge_e": -2.21, "bader_charges_e": {"Ni1": -1.38, "C2": -0.42, "H3": 0.03, "H4": 0.0, "C5": -0.1, "H6": 0.05, "C7": -0.41, "H8": 0.03, "H9": 0.0}, "work_function_eV": {"clean": 4.22, "with_it": 4.0}, "d_band_centre_of_the_bonded_atoms_when_clean_eV": -1.98, "largest_move_of_a_slab_atom_Å": 0.15, "wavenumbers_cm-1": "110 115 137 168 196 200 350 355 422 566 687 765 768 892 948 960 961 1118 1179 1327 1389 1406 2843 2846 3052 3057 3074", "poses_and_their_eV_above_it_on_the_structures_mesh": [["Ni to 4 Al and 1 Ni; C to 1 Al (×2)", 0.0], ["Ni to 4 Al and 1 Ni; C to 1 Al", 0.06], ["Ni to 4 Al and 1 Ni; C to 1 Al (×3)", 0.07], ["Ni to 4 Al and 1 Ni; C to 1 Al (×2)", 0.17]], "structure_Å": "Ni1 0.00 0.00 1.15; C2 0.32 -1.75 2.36; H3 1.31 -1.96 2.78; H4 -0.28 -2.67 2.24; C5 -0.41 -0.62 2.91; H6 -0.01 -0.02 3.73; C7 -1.73 -0.38 2.37; H8 -2.30 0.45 2.79; H9 -2.35 -1.29 2.24; Ni(s) 0.01 0.02 -1.44; Al(s) -2.02 -0.31 0.06; Al(s) -0.31 2.06 0.05; Al(s) 2.02 0.51 0.05; Al(s) 0.49 -1.98 0.05"}, "run_times": ["a search for a fragment's poses with the learned potential PET-MAD (93 atoms): 509 s on 16 vCPUs (AMD EPYC).", "relaxations with a learned potential, and not DFT (93 atoms): 17 s on one shared H100.", "rev-vdW-DF2 relaxation of a slab, 6 runs (84 to 93 atoms): 53 to 312 s each on 16 vCPUs (AMD EPYC, Intel Xeon).", "rev-vdW-DF2 single point on a slab, with a search for lower electronic states, 4 runs (84 to 93 atoms): 25 to 516 s each on 16 vCPUs (AMD EPYC, Intel Xeon).", "r²SCAN+rVV10 single point on a slab, with a search for lower electronic states, 2 runs (84 to 93 atoms): 129 to 214 s each on 16 vCPUs (AMD EPYC, Intel Xeon).", "optB88-vdW single point on a slab, with a search for lower electronic states, 2 runs (84 to 93 atoms): 37 to 83 s each on 16 vCPUs (AMD EPYC, Intel Xeon).", "RPBE single point on a slab, with a search for lower electronic states, 2 runs (84 to 93 atoms): 58 to 90 s each on 16 vCPUs (Intel Xeon).", "rev-vdW-DF2 force constants of an adsorbate by finite differences in the DFT code, 2 runs (93 atoms): 365 to 384 s each on 16 vCPUs (AMD EPYC)."]}